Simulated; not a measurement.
{"material": "amorphous Si₀.₉Hf₀.₁O₂ on 3C-SiC", "family": "amorphous insulators on silicon, germanium and other cubic channels", "design": {"channel": "3C-SiC", "host": "Si", "guest": "Hf", "share": 0.1, "nitrogen": 0}, "what": "one periodic stack of amorphous Si₀.₉Hf₀.₁O₂ and 3C-SiC(001), with two interfaces", "formula": "Hf3C60O80Si97", "method": "A stack is periodic, with two abrupt interfaces on 3C-SiC(001), and has no native oxide, interlayer, hydrogen or fixed charge. Both of the channel's faces end in Si. The insulator has just enough extra anions to take the electrons of the faces' cut bonds. The insulator was melted and quenched between the faces by the learned potential PET-MAD, with every mass set to 25 u, under restraints that keep the channel whole, its back bonds free of anions, the anions apart and the film unpolarised. Then r²SCAN relaxed it for up to about eight steps at one k-point, with the channel's inner planes held, and lined up the two sides by the potentials at their atoms. The insulator's edges are medians over 6 cells of the glass alone, which PET-MAD quenched and r²SCAN relaxed. They are from PBE0 with 1/ε∞ of exact exchange, in one snapshot of PET-MAD's zero-point and 300 K vibrations. The channel's edges are HSE06's at r²SCAN's lattice, with the valence edge raised as spin–orbit coupling raises r²SCAN's. The code is our DFT code, but for the channel's lattice and spin–orbit shift and the glass's ε∞, which are VASP's.", "check_against_measurements": {"summary": "This method failed its check, against internal photoemission from one group on 12 channels and photoemission from seven groups on silicon. Between channels, a change in the insulator's conduction edge over the channel's valence edge was 0.68 eV off (root mean square), where 0.5 was allowed and predicting no change gives 0.70. A change of insulator was 0.69 eV off for electrons, against 0.64, and 0.87 for holes, against 0.92. Without silica, both were about twice as far off as predicting no change. Against internal photoemission, the conduction edges of insulators other than silica lay 0.5 eV too low on silicon, on average, and 0.5 eV too high on germanium. Barriers for holes were 0.7 eV too high on average, and Al₂O₃'s and HfO₂'s on silicon 0.9 to 2.3 eV too high. Nine of the alloy channels weren't compared, SiGe among them. The channel's gap, which the barrier for electrons subtracts, is unchecked, as are the density, the permittivity and the bonds.", "properties": {}}, "caveats": ["The potential feels no long-range field, and it sets where the ions near the interface end up, and so the interface's dipole. Melting eight pairs again in r²SCAN moved their mean barriers by up to 0.7 eV, and the standard errors leave that out.", "A stack has a gap if r²SCAN gives it over 0.3 eV at its one k-point. The others are averaged in, and the mean is unsound if they are the majority.", "By our own rule, a cell is partly crystallised if its cations' strongest Bragg peak is over half a perfect crystal's. Glassy ones have 0.15 to 0.4 of it, and some lie between.", "The hybrid's gaps of these glasses can miss those of real films by about 2 eV either way. Silica's is 9.9 eV against a measured 8.9 (Afanas'ev and Stesmans, 2000)."], "against_photoemission": "This very pair wasn't compared. In the check's SiO₂ on 3C-SiC, the insulator's conduction edge over the channel's valence edge is within 0.1 eV of one group's measured value, and the barrier for holes is 1.09 eV above what follows from that group's gap of the insulator. This design may miss by another amount.", "this_stack": {"electron_barrier_ev": 3.178, "hole_barrier_ev": 3.733, "r2scan_gap_at_one_k_point_ev": 2.564}, "mean_of_all_stacks": {"electron_barrier_ev": 3.286, "hole_barrier_ev": 3.625, "percent_with_a_gap": 100.0}, "partly_crystallised": false, "strongest_bragg_peak_of_the_cations": 0.267, "mean_atom_of_the_channel_faces": {"bonds_to_insulator_anions": 2.0, "bonds_to_insulator_cations": 0.0, "bonds_along_the_face": 0.0, "share_with_under_four_bonds": 0.0}, "largest_force_left_ev_angstrom": 0.06, "quench_ps": 13.8, "structure_from_learned_potential": {"lattice_angstrom": [[8.708, 4.354, 0.0], [-4.354, 8.708, 0.0], [0.0, 0.0, 31.96]], "sites_fractional": [["Si", 0.9625, 0.9817, 0.416], ["Si", 0.3161, 0.1108, 0.4062], ["Si", 0.2355, 0.4148, 0.4097], ["Si", 0.5193, 0.5074, 0.404], ["Si", 0.3916, 0.7986, 0.4058], ["Si", 0.6761, 0.8946, 0.4033], ["Si", 0.5957, 0.1995, 0.4016], ["Si", 0.8669, 0.3065, 0.4149], ["Si", 0.8046, 0.6037, 0.4066], ["Si", 0.0985, 0.7013, 0.4074], ["C", 0.2533, 0.2576, 0.375], ["C", 0.3446, 0.953, 0.3741], ["C", 0.451, 0.653, 0.3724], ["C", 0.5548, 0.3542, 0.3708], ["C", 0.6425, 0.0477, 0.3706], ["C", 0.7464, 0.7484, 0.3726], ["C", 0.8511, 0.4491, 0.3751], ["C", 0.9485, 0.1519, 0.3829], ["C", 0.043, 0.8544, 0.3768], ["C", 0.1541, 0.5499, 0.3755], ["Si", 0.0978, 0.2015, 0.3437], ["Si", 0.1938, 0.9027, 0.3413], ["Si", 0.3007, 0.6005, 0.3397], ["Si", 0.4016, 0.3027, 0.3391], ["Si", 0.4945, 0.9987, 0.3385], ["Si", 0.5995, 0.6998, 0.3388], ["Si", 0.7047, 0.4014, 0.339], ["Si", 0.8003, 0.0999, 0.3414], ["Si", 0.8981, 0.8006, 0.3403], ["Si", 0.0027, 0.4974, 0.3414], ["C", 0.15, 0.05, 0.3065], ["C", 0.45, 0.15, 0.3065], ["C", 0.35, 0.45, 0.3065], ["C", 0.65, 0.55, 0.3065], ["C", 0.55, 0.85, 0.3065], ["C", 0.85, 0.95, 0.3065], ["C", 0.75, 0.25, 0.3065], ["C", 0.05, 0.35, 0.3065], ["C", 0.95, 0.65, 0.3065], ["C", 0.25, 0.75, 0.3065], ["Si", 0.0, 0.0, 0.2725], ["Si", 0.3, 0.1, 0.2725], ["Si", 0.2, 0.4, 0.2725], ["Si", 0.5, 0.5, 0.2725], ["Si", 0.4, 0.8, 0.2725], ["Si", 0.7, 0.9, 0.2725], ["Si", 0.6, 0.2, 0.2725], ["Si", 0.9, 0.3, 0.2725], ["Si", 0.8, 0.6, 0.2725], ["Si", 0.1, 0.7, 0.2725], ["C", 0.25, 0.25, 0.2384], ["C", 0.35, 0.95, 0.2384], ["C", 0.45, 0.65, 0.2384], ["C", 0.55, 0.35, 0.2384], ["C", 0.65, 0.05, 0.2384], ["C", 0.75, 0.75, 0.2384], ["C", 0.85, 0.45, 0.2384], ["C", 0.95, 0.15, 0.2384], ["C", 0.05, 0.85, 0.2384], ["C", 0.15, 0.55, 0.2384], ["Si", 0.1, 0.2, 0.2044], ["Si", 0.2, 0.9, 0.2044], ["Si", 0.3, 0.6, 0.2044], ["Si", 0.4, 0.3, 0.2044], ["Si", 0.5, 1.0, 0.2044], ["Si", 0.6, 0.7, 0.2044], ["Si", 0.7, 0.4, 0.2044], ["Si", 0.8, 0.1, 0.2044], ["Si", 0.9, 0.8, 0.2044], ["Si", 1.0, 0.5, 0.2044], ["C", 0.15, 0.05, 0.1703], ["C", 0.45, 0.15, 0.1703], ["C", 0.35, 0.45, 0.1703], ["C", 0.65, 0.55, 0.1703], ["C", 0.55, 0.85, 0.1703], ["C", 0.85, 0.95, 0.1703], ["C", 0.75, 0.25, 0.1703], ["C", 0.05, 0.35, 0.1703], ["C", 0.95, 0.65, 0.1703], ["C", 0.25, 0.75, 0.1703], ["Si", 0.0, 0.0, 0.1362], ["Si", 0.3, 0.1, 0.1362], ["Si", 0.2, 0.4, 0.1362], ["Si", 0.5, 0.5, 0.1362], ["Si", 0.4, 0.8, 0.1362], ["Si", 0.7, 0.9, 0.1362], ["Si", 0.6, 0.2, 0.1362], ["Si", 0.9, 0.3, 0.1362], ["Si", 0.8, 0.6, 0.1362], ["Si", 0.1, 0.7, 0.1362], ["C", 0.25, 0.25, 0.1022], ["C", 0.35, 0.95, 0.1022], ["C", 0.45, 0.65, 0.1022], ["C", 0.55, 0.35, 0.1022], ["C", 0.65, 0.05, 0.1022], ["C", 0.75, 0.75, 0.1022], ["C", 0.85, 0.45, 0.1022], ["C", 0.95, 0.15, 0.1022], ["C", 0.05, 0.85, 0.1022], ["C", 0.15, 0.55, 0.1022], ["Si", 0.0982, 0.2013, 0.0675], ["Si", 0.2046, 0.9015, 0.0671], ["Si", 0.3011, 0.6005, 0.0687], ["Si", 0.3984, 0.298, 0.068], ["Si", 0.4954, 0.9986, 0.0671], ["Si", 0.6032, 0.6972, 0.0682], ["Si", 0.7048, 0.399, 0.067], ["Si", 0.8004, 0.0985, 0.069], ["Si", 0.8997, 0.8005, 0.0688], ["Si", 0.9946, 0.5007, 0.0669], ["C", 0.1526, 0.0518, 0.0329], ["C", 0.4421, 0.1473, 0.0311], ["C", 0.3496, 0.4501, 0.0357], ["C", 0.6589, 0.5486, 0.0314], ["C", 0.551, 0.8464, 0.0353], ["C", 0.8503, 0.9496, 0.0352], ["C", 0.7502, 0.2438, 0.0344], ["C", 0.0404, 0.3509, 0.0314], ["C", 0.949, 0.6552, 0.0335], ["C", 0.2563, 0.7503, 0.0325], ["Si", 0.0041, 0.987, 0.0019], ["Si", 0.2812, 0.13, 0.9947], ["Si", 0.1946, 0.4161, 0.0021], ["Si", 0.5042, 0.4852, 0.0019], ["Si", 0.4187, 0.7691, 0.9997], ["Si", 0.6953, 0.9122, 0.0022], ["Si", 0.5988, 0.1982, 0.001], ["Si", 0.8973, 0.2656, 0.9966], ["Si", 0.8002, 0.6323, 0.9959], ["Si", 0.102, 0.7016, 0.0007], ["O", 0.9134, 0.4033, 0.8832], ["O", 0.3439, 0.5595, 0.7937], ["O", 0.7231, 0.237, 0.431], ["O", 0.9511, 0.1816, 0.5014], ["Si", 0.4571, 0.2091, 0.731], ["O", 0.5792, 0.5004, 0.756], ["O", 0.6653, 0.4892, 0.9058], ["O", 0.0814, 0.5942, 0.5957], ["Si", 0.7048, 0.0462, 0.7166], ["Si", 0.9165, 0.3414, 0.5082], ["Si", 0.9471, 0.084, 0.7751], ["O", 0.8532, 0.4681, 0.7593], ["O", 0.7236, 0.4404, 0.6876], ["Hf", 0.4019, 0.8291, 0.8502], ["Si", 0.7247, 0.4186, 0.5851], ["O", 0.7528, 0.1682, 0.6851], ["O", 0.0865, 0.867, 0.5943], ["O", 0.4188, 0.015, 0.4918], ["O", 0.319, 0.1306, 0.7182], ["O", 0.3197, 0.9049, 0.6521], ["O", 0.2876, 0.2521, 0.5096], ["O", 0.8236, 0.0094, 0.7495], ["O", 0.8189, 0.3212, 0.9555], ["O", 0.9014, 0.723, 0.5453], ["Si", 0.7779, 0.8399, 0.5468], ["O", 0.6021, 0.5266, 0.5771], ["O", 0.3849, 0.4601, 0.4299], ["O", 0.2435, 0.6579, 0.6816], ["O", 0.5716, 0.0958, 0.7434], ["O", 0.1246, 0.1203, 0.6622], ["O", 0.1598, 0.026, 0.5262], ["O", 0.0172, 0.5217, 0.6716], ["Si", 0.9908, 0.4882, 0.6228], ["O", 0.1579, 0.3963, 0.4536], ["O", 0.2636, 0.8245, 0.8952], ["O", 0.9598, 0.123, 0.9756], ["O", 0.187, 0.9055, 0.7218], ["O", 0.5319, 0.4289, 0.836], ["O", 0.8046, 0.9444, 0.4304], ["Si", 0.6016, 0.7663, 0.6929], ["O", 0.4001, 0.6781, 0.5828], ["Si", 0.0547, 0.7296, 0.5677], ["Si", 0.2064, 0.3949, 0.5028], ["O", 0.0538, 0.8456, 0.9764], ["O", 0.0576, 0.4115, 0.5256], ["O", 0.5365, 0.8473, 0.4289], ["O", 0.6584, 0.5555, 0.4301], ["O", 0.3154, 0.5067, 0.5188], ["O", 0.2175, 0.0931, 0.4464], ["O", 0.1813, 0.4638, 0.7362], ["O", 0.0336, 0.3287, 0.6138], ["O", 0.4594, 0.1615, 0.4273], ["O", 0.2604, 0.1819, 0.5993], ["Si", 0.1603, 0.8602, 0.776], ["O", 0.7151, 0.6826, 0.7188], ["O", 0.4164, 0.3035, 0.7703], ["O", 0.2413, 0.3818, 0.6608], ["Si", 0.8192, 0.4455, 0.9216], ["O", 0.6651, 0.9181, 0.6865], ["Hf", 0.903, 0.4108, 0.8198], ["Si", 0.7267, 0.5207, 0.7328], ["O", 0.4527, 0.9874, 0.8854], ["O", 0.5097, 0.2826, 0.688], ["O", 0.0539, 0.1432, 0.7395], ["O", 0.74, 0.7771, 0.9755], ["O", 0.2472, 0.7498, 0.4303], ["O", 0.8362, 0.5116, 0.6091], ["Si", 0.6646, 0.2996, 0.6691], ["O", 0.4286, 0.9426, 0.5658], ["O", 0.5627, 0.6877, 0.6491], ["O", 0.4319, 0.7487, 0.5062], ["O", 0.2682, 0.0571, 0.9486], ["O", 0.1248, 0.7012, 0.7709], ["Si", 0.4699, 0.4479, 0.79], ["O", 0.6491, 0.0545, 0.9769], ["O", 0.9032, 0.2042, 0.8055], ["O", 0.8667, 0.5683, 0.9537], ["Si", 0.1691, 0.2576, 0.6341], ["O", 0.242, 0.2827, 0.9756], ["Si", 0.3473, 0.9403, 0.9227], ["O", 0.95, 0.655, 0.4302], ["Si", 0.3065, 0.8062, 0.6916], ["O", 0.1779, 0.7264, 0.5331], ["O", 0.8824, 0.9723, 0.5426], ["O", 0.3038, 0.8843, 0.7982], ["Si", 0.6278, 0.5465, 0.8593], ["O", 0.1515, 0.5583, 0.9766], ["Si", 0.996, 0.0269, 0.5098], ["Si", 0.1679, 0.0821, 0.7097], ["O", 0.6757, 0.7869, 0.584], ["O", 0.4504, 0.7876, 0.7158], ["Si", 0.3309, 0.6605, 0.5362], ["O", 0.4298, 0.8675, 0.96], ["O", 0.5465, 0.3415, 0.9771], ["O", 0.8956, 0.3886, 0.4593], ["O", 0.5396, 0.6877, 0.8585], ["Hf", 0.2592, 0.9775, 0.5977], ["Si", 0.5612, 0.6723, 0.599], ["Si", 0.276, 0.0964, 0.4944], ["O", 0.0934, 0.4724, 0.8143], ["Si", 0.1736, 0.5077, 0.6884], ["O", 0.6716, 0.3017, 0.6177], ["Si", 0.4911, 0.8984, 0.5205], ["Si", 0.1833, 0.5468, 0.7803], ["O", 0.6574, 0.8883, 0.5136], ["O", 0.7895, 0.365, 0.5405], ["O", 0.0164, 0.9547, 0.4643], ["O", 0.7641, 0.5592, 0.832], ["O", 0.456, 0.6217, 0.9763], ["O", 0.038, 0.954, 0.7932]]}, "structure_after_r2scan": {"lattice_angstrom": [[8.708, 4.354, 0.0], [-4.354, 8.708, 0.0], [0.0, 0.0, 31.96]], "sites_fractional": [["Si", 0.9641, 0.98, 0.4157], ["Si", 0.3187, 0.1102, 0.4067], ["Si", 0.2379, 0.4132, 0.4102], ["Si", 0.5207, 0.5076, 0.4045], ["Si", 0.3932, 0.7984, 0.4062], ["Si", 0.6781, 0.895, 0.404], ["Si", 0.5973, 0.2, 0.4023], ["Si", 0.8696, 0.3036, 0.4142], ["Si", 0.8054, 0.6031, 0.4068], ["Si", 0.0994, 0.7008, 0.4079], ["C", 0.2546, 0.2566, 0.3757], ["C", 0.3458, 0.9529, 0.3745], ["C", 0.4521, 0.6528, 0.3728], ["C", 0.5555, 0.354, 0.3714], ["C", 0.6434, 0.0478, 0.3712], ["C", 0.7472, 0.7487, 0.3731], ["C", 0.8518, 0.4484, 0.3754], ["C", 0.95, 0.1505, 0.383], ["C", 0.044, 0.8532, 0.3769], ["C", 0.1548, 0.5486, 0.3763], ["Si", 0.099, 0.2012, 0.3437], ["Si", 0.1948, 0.9026, 0.3414], ["Si", 0.3013, 0.6002, 0.3401], ["Si", 0.4023, 0.3026, 0.3394], ["Si", 0.4956, 0.9991, 0.3388], ["Si", 0.6001, 0.7002, 0.3391], ["Si", 0.7046, 0.4013, 0.3392], ["Si", 0.8004, 0.0995, 0.3415], ["Si", 0.8985, 0.8004, 0.3405], ["Si", 0.0031, 0.4972, 0.3416], ["C", 0.15, 0.05, 0.3065], ["C", 0.45, 0.15, 0.3065], ["C", 0.35, 0.45, 0.3065], ["C", 0.65, 0.55, 0.3065], ["C", 0.55, 0.85, 0.3065], ["C", 0.85, 0.95, 0.3065], ["C", 0.75, 0.25, 0.3065], ["C", 0.05, 0.35, 0.3065], ["C", 0.95, 0.65, 0.3065], ["C", 0.25, 0.75, 0.3065], ["Si", 0.0, 0.0, 0.2725], ["Si", 0.3, 0.1, 0.2725], ["Si", 0.2, 0.4, 0.2725], ["Si", 0.5, 0.5, 0.2725], ["Si", 0.4, 0.8, 0.2725], ["Si", 0.7, 0.9, 0.2725], ["Si", 0.6, 0.2, 0.2725], ["Si", 0.9, 0.3, 0.2725], ["Si", 0.8, 0.6, 0.2725], ["Si", 0.1, 0.7, 0.2725], ["C", 0.25, 0.25, 0.2384], ["C", 0.35, 0.95, 0.2384], ["C", 0.45, 0.65, 0.2384], ["C", 0.55, 0.35, 0.2384], ["C", 0.65, 0.05, 0.2384], ["C", 0.75, 0.75, 0.2384], ["C", 0.85, 0.45, 0.2384], ["C", 0.95, 0.15, 0.2384], ["C", 0.05, 0.85, 0.2384], ["C", 0.15, 0.55, 0.2384], ["Si", 0.1, 0.2, 0.2044], ["Si", 0.2, 0.9, 0.2044], ["Si", 0.3, 0.6, 0.2044], ["Si", 0.4, 0.3, 0.2044], ["Si", 0.5, 1.0, 0.2044], ["Si", 0.6, 0.7, 0.2044], ["Si", 0.7, 0.4, 0.2044], ["Si", 0.8, 0.1, 0.2044], ["Si", 0.9, 0.8, 0.2044], ["Si", 1.0, 0.5, 0.2044], ["C", 0.15, 0.05, 0.1703], ["C", 0.45, 0.15, 0.1703], ["C", 0.35, 0.45, 0.1703], ["C", 0.65, 0.55, 0.1703], ["C", 0.55, 0.85, 0.1703], ["C", 0.85, 0.95, 0.1703], ["C", 0.75, 0.25, 0.1703], ["C", 0.05, 0.35, 0.1703], ["C", 0.95, 0.65, 0.1703], ["C", 0.25, 0.75, 0.1703], ["Si", 0.0, 0.0, 0.1362], ["Si", 0.3, 0.1, 0.1362], ["Si", 0.2, 0.4, 0.1362], ["Si", 0.5, 0.5, 0.1362], ["Si", 0.4, 0.8, 0.1362], ["Si", 0.7, 0.9, 0.1362], ["Si", 0.6, 0.2, 0.1362], ["Si", 0.9, 0.3, 0.1362], ["Si", 0.8, 0.6, 0.1362], ["Si", 0.1, 0.7, 0.1362], ["C", 0.25, 0.25, 0.1022], ["C", 0.35, 0.95, 0.1022], ["C", 0.45, 0.65, 0.1022], ["C", 0.55, 0.35, 0.1022], ["C", 0.65, 0.05, 0.1022], ["C", 0.75, 0.75, 0.1022], ["C", 0.85, 0.45, 0.1022], ["C", 0.95, 0.15, 0.1022], ["C", 0.05, 0.85, 0.1022], ["C", 0.15, 0.55, 0.1022], ["Si", 0.0987, 0.2006, 0.0675], ["Si", 0.2048, 0.901, 0.0672], ["Si", 0.3013, 0.6001, 0.0687], ["Si", 0.3982, 0.2976, 0.0681], ["Si", 0.4958, 0.9983, 0.0674], ["Si", 0.6035, 0.697, 0.0684], ["Si", 0.7048, 0.3987, 0.0672], ["Si", 0.8005, 0.0982, 0.0692], ["Si", 0.8996, 0.7998, 0.0688], ["Si", 0.9949, 0.5002, 0.067], ["C", 0.1537, 0.0507, 0.0333], ["C", 0.4423, 0.1468, 0.0316], ["C", 0.3494, 0.4496, 0.0361], ["C", 0.6589, 0.5483, 0.032], ["C", 0.5512, 0.8463, 0.036], ["C", 0.8505, 0.9492, 0.0358], ["C", 0.7507, 0.2439, 0.035], ["C", 0.0406, 0.3502, 0.032], ["C", 0.9487, 0.6537, 0.0336], ["C", 0.2566, 0.75, 0.0329], ["Si", 0.0043, 0.9864, 0.0028], ["Si", 0.2827, 0.1284, 0.9954], ["Si", 0.1946, 0.4145, 0.0028], ["Si", 0.5041, 0.4854, 0.0028], ["Si", 0.4193, 0.7694, 0.0007], ["Si", 0.6957, 0.9111, 0.0032], ["Si", 0.5994, 0.1979, 0.002], ["Si", 0.8984, 0.2651, 0.9979], ["Si", 0.7996, 0.6304, 0.9964], ["Si", 0.1021, 0.7007, 0.0016], ["O", 0.9192, 0.398, 0.8842], ["O", 0.3535, 0.5291, 0.7904], ["O", 0.7253, 0.2379, 0.4316], ["O", 0.9637, 0.173, 0.5032], ["Si", 0.4833, 0.1856, 0.7283], ["O", 0.5928, 0.4699, 0.7547], ["O", 0.6665, 0.4731, 0.9047], ["O", 0.0963, 0.5756, 0.5944], ["Si", 0.7384, 0.0362, 0.7122], ["Si", 0.9279, 0.333, 0.5073], ["Si", 0.976, 0.0703, 0.7776], ["O", 0.8662, 0.4461, 0.7598], ["O", 0.7425, 0.42, 0.687], ["Hf", 0.4075, 0.8149, 0.853], ["Si", 0.7372, 0.4118, 0.5829], ["O", 0.7699, 0.1509, 0.677], ["O", 0.0877, 0.8489, 0.5971], ["O", 0.4292, 0.0081, 0.4932], ["O", 0.3562, 0.0906, 0.7145], ["O", 0.3196, 0.8791, 0.6515], ["O", 0.2944, 0.2422, 0.5129], ["O", 0.8704, 0.017, 0.7416], ["O", 0.8218, 0.3195, 0.9565], ["O", 0.9127, 0.7087, 0.5448], ["Si", 0.7912, 0.8284, 0.5464], ["O", 0.6193, 0.5245, 0.5754], ["O", 0.3866, 0.4616, 0.4307], ["O", 0.2646, 0.6342, 0.6868], ["O", 0.6115, 0.0887, 0.7416], ["O", 0.1238, 0.1161, 0.6727], ["O", 0.1701, 0.0131, 0.5269], ["O", 0.0327, 0.511, 0.6705], ["Si", 0.0063, 0.4708, 0.6222], ["O", 0.1673, 0.3871, 0.4552], ["O", 0.2694, 0.8177, 0.8976], ["O", 0.9607, 0.1227, 0.977], ["O", 0.2025, 0.8846, 0.7244], ["O", 0.5372, 0.4039, 0.8346], ["O", 0.8068, 0.944, 0.4315], ["Si", 0.6204, 0.751, 0.6933], ["O", 0.4144, 0.669, 0.5838], ["Si", 0.0638, 0.7146, 0.5685], ["Si", 0.2155, 0.3854, 0.5039], ["O", 0.0538, 0.845, 0.9777], ["O", 0.0663, 0.4033, 0.5265], ["O", 0.5382, 0.8471, 0.4296], ["O", 0.6602, 0.5548, 0.4308], ["O", 0.3234, 0.4973, 0.5208], ["O", 0.2245, 0.0892, 0.4481], ["O", 0.1768, 0.4377, 0.7369], ["O", 0.0458, 0.309, 0.616], ["O", 0.4618, 0.1611, 0.4284], ["O", 0.2631, 0.1465, 0.6062], ["Si", 0.1664, 0.8363, 0.7775], ["O", 0.7258, 0.6609, 0.7204], ["O", 0.4296, 0.2735, 0.7679], ["O", 0.2536, 0.3614, 0.6628], ["Si", 0.821, 0.4403, 0.922], ["O", 0.6948, 0.898, 0.6876], ["Hf", 0.9126, 0.3929, 0.821], ["Si", 0.7405, 0.4979, 0.7325], ["O", 0.4603, 0.9774, 0.8857], ["O", 0.5274, 0.2655, 0.6858], ["O", 0.1156, 0.1262, 0.7538], ["O", 0.7404, 0.776, 0.9768], ["O", 0.2484, 0.7499, 0.4308], ["O", 0.8514, 0.4954, 0.6088], ["Si", 0.6795, 0.2854, 0.6654], ["O", 0.4457, 0.9288, 0.5661], ["O", 0.581, 0.6746, 0.6493], ["O", 0.4435, 0.738, 0.5064], ["O", 0.2739, 0.0565, 0.9488], ["O", 0.1347, 0.6772, 0.7719], ["Si", 0.4799, 0.4192, 0.7877], ["O", 0.6498, 0.054, 0.9783], ["O", 0.9188, 0.1846, 0.8082], ["O", 0.8613, 0.5669, 0.9533], ["Si", 0.175, 0.2342, 0.639], ["O", 0.2421, 0.2808, 0.9767], ["Si", 0.3529, 0.9384, 0.9236], ["O", 0.9507, 0.6537, 0.4309], ["Si", 0.3207, 0.7876, 0.6926], ["O", 0.1944, 0.7247, 0.5361], ["O", 0.8954, 0.9599, 0.5427], ["O", 0.3075, 0.8633, 0.801], ["Si", 0.6292, 0.525, 0.8577], ["O", 0.1504, 0.5568, 0.9777], ["Si", 0.0063, 0.0171, 0.5094], ["Si", 0.1962, 0.0641, 0.715], ["O", 0.6927, 0.782, 0.5854], ["O", 0.469, 0.7801, 0.7151], ["Si", 0.3446, 0.6511, 0.5371], ["O", 0.4345, 0.8681, 0.9612], ["O", 0.5477, 0.3417, 0.9786], ["O", 0.9069, 0.3797, 0.459], ["O", 0.538, 0.665, 0.8581], ["Hf", 0.2681, 0.9483, 0.5956], ["Si", 0.5776, 0.6664, 0.5989], ["Si", 0.2856, 0.0883, 0.4953], ["O", 0.1036, 0.4537, 0.8167], ["Si", 0.1849, 0.4879, 0.6895], ["O", 0.6774, 0.2956, 0.6145], ["Si", 0.5036, 0.8883, 0.5199], ["Si", 0.1905, 0.5213, 0.7804], ["O", 0.6697, 0.8738, 0.5135], ["O", 0.7993, 0.3571, 0.5388], ["O", 0.0224, 0.9482, 0.4637], ["O", 0.7664, 0.5384, 0.8307], ["O", 0.4562, 0.622, 0.9775], ["O", 0.0386, 0.9228, 0.7951]]}, "definitions": "The barrier for holes is the channel's valence edge less the insulator's, and that for electrons is the insulator's conduction edge less the channel's. By our own rule, the glass's valence edge passes over one filled level for every 20 anions, which in oxides usually puts it 0.2 to 0.7 eV under the highest, and with nitrogen can put it further. Its conduction edge passes over up to as many empty levels that are spread over fewer than ten atoms.", "run_times": ["r²SCAN and HSE06 on the channel's crystal in our DFT code (8 atoms): 9 s on 16 vCPUs (AMD EPYC).", "melt, quench and vibrations of the glass with PET-MAD, 6 runs (114 atoms): 2,569 to 2,647 s each on 4 vCPUs (AMD EPYC).", "r²SCAN relaxation of the glass in our DFT code, 6 runs (114 atoms): 123 to 323 s each on 16 vCPUs (AMD EPYC, Intel Xeon).", "levels of the glass in our DFT code, once with HSE06 and twice with dielectric-dependent PBE0, 6 runs (114 atoms): 223 to 369 s each on 16 vCPUs (AMD EPYC, Intel Xeon).", "melt and quench of the insulator on the channel with PET-MAD, 10 runs (240 atoms): 1,076 to 1,495 s each on 16 vCPUs (AMD EPYC).", "r²SCAN relaxation of the stack in our DFT code, 10 runs (240 atoms): 80 to 265 s each on 16 vCPUs (AMD EPYC, Intel Xeon)."]}